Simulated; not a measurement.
{"material": "amorphous Zn₅₃In₄₇ oxide", "nominal_atomic_percent": {"In": 21.03, "O": 55.26, "Zn": 23.71}, "how_its_cells_were_made": "The learned potential PET-MAD-S 1.6 cooled 6 melts of about 98 atoms (starting temperature 2700 to 3400 K) at 60 to 75 K/ps, with its pressure corrected to DFT's, to 45% of their starting temperature, and then to 300 K in a few ps. VASP, in r²SCAN+rVV10 without spin, then relaxed each glass's atoms and volume at 0 K. Springs kept the hot anions from pairing. So fast a quench leaves more disorder than a real glass has, and the composition may really crystallise or unmix.", "cell": "Number 4 of 6. One cell's values scatter about the glass's.", "atoms_in_the_cell": {"In": 22, "O": 57, "Zn": 24}, "structure": {"method": "A learned potential's quench, last relaxed in r²SCAN+rVV10 by our DFT code.", "cubic_cell_side_angstrom": 10.907, "positions_angstrom": {"In": [[9.58, 2.51, 10.48], [0.84, 10.06, 7.32], [0.73, 6.67, 5.05], [8.78, 4.63, 5.22], [6.44, 5.0, 10.6], [3.87, 4.29, 7.66], [8.26, 10.01, 1.8], [6.0, 7.25, 2.05], [7.27, 1.66, 4.46], [9.29, 7.61, 7.63], [1.75, 1.03, 0.86], [5.6, 9.6, 4.34], [9.09, 6.79, 2.5], [0.48, 8.16, 10.52], [5.7, 9.01, 9.36], [2.86, 0.89, 3.75], [9.61, 1.83, 7.23], [4.29, 0.82, 6.71], [6.06, 6.6, 7.31], [5.16, 10.52, 1.26], [0.75, 4.01, 2.52], [1.32, 2.94, 5.55]], "O": [[1.22, 4.73, 4.42], [4.62, 8.86, 2.55], [9.67, 6.59, 4.49], [6.3, 10.7, 8.35], [0.97, 10.3, 10.64], [0.57, 1.1, 6.48], [8.14, 3.83, 0.35], [3.35, 2.15, 5.35], [9.9, 9.61, 8.27], [8.65, 0.68, 5.82], [1.6, 8.55, 8.68], [9.0, 2.82, 3.65], [8.01, 6.13, 6.6], [4.85, 5.19, 6.06], [2.5, 2.19, 10.15], [6.82, 9.14, 0.42], [7.11, 3.35, 5.79], [0.02, 2.22, 1.23], [5.78, 1.23, 0.07], [9.75, 10.56, 3.21], [1.12, 2.1, 3.6], [10.21, 3.69, 6.44], [4.99, 6.47, 0.39], [3.77, 1.21, 1.89], [2.2, 7.46, 0.46], [6.63, 0.03, 2.91], [8.4, 8.88, 6.07], [10.82, 4.21, 9.73], [2.76, 5.49, 9.03], [4.89, 3.79, 0.32], [1.86, 10.4, 2.38], [9.78, 7.03, 9.78], [2.65, 7.23, 5.82], [7.56, 8.26, 3.09], [6.02, 0.31, 5.63], [4.83, 2.43, 8.04], [7.55, 5.37, 3.58], [5.75, 7.78, 5.37], [10.15, 5.19, 1.77], [0.45, 9.13, 5.52], [1.89, 3.54, 7.49], [4.75, 5.84, 3.16], [6.23, 2.99, 3.15], [10.69, 1.44, 9.04], [7.67, 6.41, 0.84], [8.1, 2.29, 8.68], [0.21, 6.52, 7.16], [1.47, 7.88, 3.35], [9.9, 8.49, 1.31], [3.62, 10.24, 4.99], [8.72, 0.46, 0.11], [4.46, 7.61, 8.37], [7.31, 7.78, 8.72], [4.13, 9.58, 10.62], [5.98, 4.86, 8.59], [2.72, 0.14, 7.95], [2.25, 4.36, 1.22]], "Zn": [[2.77, 8.48, 1.95], [4.44, 2.25, 9.99], [0.27, 9.3, 2.68], [3.89, 5.14, 1.53], [4.16, 6.6, 4.84], [2.29, 8.94, 4.81], [5.85, 4.48, 4.4], [2.31, 7.04, 7.72], [1.84, 4.17, 10.27], [8.14, 7.85, 10.51], [5.3, 2.46, 1.64], [7.43, 10.35, 6.87], [10.26, 1.49, 3.01], [7.99, 3.87, 2.31], [2.67, 9.95, 9.56], [1.63, 1.8, 8.41], [10.09, 10.64, 9.86], [7.2, 0.86, 9.73], [9.67, 10.04, 5.12], [3.58, 6.97, 10.09], [6.71, 3.24, 7.68], [0.23, 4.74, 7.89], [7.74, 7.41, 4.97], [9.68, 5.36, 10.82]]}}, "density": {"method": "The volume that VASP's r²SCAN+rVV10 gave after the learned potential's quench.", "known_error": "It was 4% from the measured density (root mean square) in 45 oxide glasses and dense films.", "g_per_cm3": 6.41}, "thermal_conductivity": {"method": "Calculated by the harmonic theory of Allen and Feldman, in r²SCAN+rVV10 without spin, by our plane-wave PAW DFT code. That relaxed the cell's atoms again at its volume, to 0.003 eV/Å, and found its force constants by perturbation theory, at 500 eV and Γ. They were interpolated to 4×4×4 wavevectors, with the long-ranged forces of the Born charges. A mode's diffusivity sums its couplings to the others by the heat flux, and we gave that sum's delta function a Gaussian's standard deviation of 0.92 meV, which is four spacings of the lower half of the modes. The modes have Bose–Einstein statistics, and the structure is frozen at every temperature. Anharmonicity, the long free paths of sound waves, any electrons' heat and a film's interfaces are left out.", "known_error": "It usually reads low, and it failed its check on films. For about 55 bulk oxide glasses at room temperature, it gave a median 0.8 of the measured value, and 0.65 to 1.1 for eight in ten. About a quarter of those were measured as diffusivities, which we multiplied by our own heat capacities. For 19 oxide and nitride films the median was 0.8 too, but that range was 0.5 to 1.6, and it predicted the changes between one laboratory's films no better than assuming none. In–Zn and In–Ga–Zn oxides read 0.45 to 0.75, and no oxide of Hf or Zr could be checked. Other temperatures are nearly unchecked, and the cold values can be much lower still, as Si₃N₄'s was at 100 K.", "cautions": ["Some of these results are doubtful; see the notes after them."], "at_300_k_w_per_m_k": 0.825, "along_x_y_and_z_at_300_k_w_per_m_k": [0.806, 0.788, 0.881], "by_temperature_w_per_m_k": {"100 K": 0.478, "150 K": 0.621, "200 K": 0.717, "250 K": 0.782, "300 K": 0.825, "400 K": 0.876, "500 K": 0.903, "600 K": 0.919}, "notes_on_the_results": {"cautions": ["In this cell, the Bragg reflections are near or over our limit for a glass, so there may be some crystalline order."]}}, "dielectric_response": {"method": "Perturbation theory in r²SCAN+rVV10 by our DFT code, on a shifted 2×2×2 mesh, with the ions' part from the harmonic modes at Γ. One soft mode can dominate that part in a cell.", "known_error": "These weren't themselves checked against measurements. In 356 oxide cells both constants were a median 2% above those of a method in VASP, whose static constant erred by about 25% against measured oxides. That one was 1.6 to 1.8 times too high for five of nine films with much La or Zr, and only 0.4 to 0.6 of the four highest measured constants, those of Nb₂O₅, SrTa₂O₆, LaLuO₃ and a bismuth borate.", "electronic_dielectric_constant": 4.53, "static_dielectric_constant": 15.0, "mean_born_charges_e": {"In": 3.23, "O": -2.14, "Zn": 2.12}}, "run_times": ["r²SCAN+rVV10 relaxation, perturbation theory with a field and Allen–Feldman sums in our DFT code (103 atoms): 870 s on 16 vCPUs (AMD EPYC)."]}